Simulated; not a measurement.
{"formula": "Cs2MgU2S6", "space_group": "C2/m", "property": "orbital make-up of the electronic states", "method": {"name": "r²SCAN+rVV10, with Löwdin's projections of the states", "program": "our DFT code", "known_error": "In our tests on 61 crystals, our DFT code and VASP agreed within 0.05 eV on a centre and 1 point on a share nine times in ten, but another choice of orbitals often changes a share by 10 to 60% of itself, and typically moves a centre by 0.1 eV, or by 0.3 for an early metal's d and 0.7 for a metal's p."}, "notes": ["Our DFT code projects the states on free atoms' orbitals, made orthogonal by Löwdin's method, and our own script averages over energy, so counts and shares are approximate.", "A shell's centre is the mean energy of the middle 80% of its filled states, over all its element's atoms, and its marks are the means around their 10% and 90% points. Its count includes its share of the bonds, so a formally empty shell has one too.", "Energies are from the Fermi level, and states are counted down to −12 eV, or −17 for Cs 5p, U 6d and S 3p. A shell may have gaps between its marks, so its centre is a mean and needn't be a level. Weight in a distant band can pull a mark far out, and the centre too.", "In reality the 5f states of U are much changed by spin–orbit coupling and by correlation, which are left out, so their figures are only a rough guide.", "Densities of states are of both spins, and are converged to about 5%, except beside narrow peaks and in dips. Those at the Fermi level are averaged over about 0.1 eV, so beside a steep edge they take in its tail.", "The empty d shell of Cs isn't projected on, though those of Ca, Sr and Ba are. So the other atoms' figures take in part of that weight, and can read up to about a fifth higher than they would beside one of those three.", "The rest of the states lies in shells that aren't named, such as most elements' outer s, or in no orbital, as between the atoms. Most metals' empty p shells aren't projected on, so their neighbours' counts and shares take in part of that weight.", "The d shell of U is wide enough to take in part of the neighbours' states, so its weight in the filled states and at the Fermi level can be too high.", "These states are calculated without spin–orbit coupling, which would split Cs 5p.", "The remaining notes are on the crystal's structure and ground state.", "A partly filled 5f shell has several states in r²SCAN, and a calculation can end in one that is up to 0.1 eV per atom above the lowest, with another gap and another ranking of the magnetic orders.", "The ground state's moments on uranium are the spins alone, without the orbital moments that spin–orbit coupling brings. The real moments on uranium, and their order, may be quite different, or they may vanish.", "r²SCAN puts the filled 5f levels of uranium too high and the empty ones too low, which can close a gap, and then makes its magnetic order unreliable.", "r²SCAN+rVV10 can give a metal moments that are too large, or that the real one lacks, and can choose the wrong order."], "caution": "The crystal's structure or ground state is in some doubt; see the notes after the results.", "structure": {"cell": {"a": 6.86, "b": 11.878, "c": 8.47, "beta": 105.4}, "sites": [["Cs", "4g", 0, 0.1641, 0], ["Mg", "2c", 0, 0, 0.5], ["U", "4h", 0, 0.3341, 0.5], ["S", "4i", 0.2713, 0, 0.3262], ["S", "8j", 0.2243, 0.1673, 0.6774]], "relaxed_in": "r²SCAN+rVV10", "starting_structure": "a calculated one from the Alexandria database"}, "values": {"filled_shells": {"Cs 5p": {"electrons_per_atom": 6.0, "centre_eV": -9.52, "lower_mark_eV": -10.0, "upper_mark_eV": -9.2}, "U 6d": {"electrons_per_atom": 2.4, "centre_eV": null, "lower_mark_eV": null, "upper_mark_eV": -2.7}, "U 5f": {"electrons_per_atom": 2.9, "centre_eV": -1.21, "lower_mark_eV": -3.0, "upper_mark_eV": -0.2}, "S 3p": {"electrons_per_atom": 4.7, "centre_eV": -3.18, "lower_mark_eV": -4.5, "upper_mark_eV": -2.3}}, "states_at_the_fermi_level_per_eV_per_atom": 0.2, "mean_states_per_eV_per_atom_in_ranges_from_the_fermi_level": {"−1.5 to 0 eV": 0.24, "−0.3 to 0 eV": 0.23, "0 to 0.3 eV": 0.22, "0 to 1.5 eV": 0.82}, "shares_at_the_fermi_level_percent": {"U 5f": 83, "S 3p": 9, "U 6d": 5, "the rest": 3}, "states_at_the_fermi_level_per_eV_per_atom_of_its_element": {"U 6d": 0.049, "U 5f": 0.9, "S 3p": 0.034}}, "ground_state": {"method": "r²SCAN+rVV10", "program": "our DFT code", "energy_above_hull_meV_per_atom": 26, "magnetic_order": "ferromagnetic", "kind_of_order_is_decided_in_this_method": false}, "notes_on_the_results": {"notes": ["Part of U 6d lies far down, among the s bands, which pull its lower mark down to −13.1 eV, and can pull its centre too, which comes out at −5.33 eV, so neither is given as a value.", "Within 1.5 eV of the Fermi level the density of states, per eV and atom and averaged over about 0.1 eV, is highest (2.84) at +1.45 eV. Unaveraged, it is under 0.002, as in a gap or a very light band, from about −2.07 to −0.93 eV.", "The remaining notes are on the crystal's structure and ground state.", "The magnetic order is undecided, since the lowest states are too close to rank with confidence.", "The ground state's bands, in r²SCAN+rVV10, touch or overlap only slightly, and that functional can close a real gap."]}, "run_times": {"this_property": ["Our DFT code, r²SCAN+rVV10 single point with density of states (11 atoms, 180 k-points, 1,152-point k-mesh for the density of states, spin-polarised): 2.2 min on 16 vCPUs (AMD EPYC)."]}}